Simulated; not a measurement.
{"formula": "La2Ru2Al3", "space_group": "C2/m", "property": "electric field gradients and quadrupole couplings", "method": {"name": "r²SCAN", "program": "dft", "known_error": "In our tests on 74 crystals, 83 quadrupole couplings of various elements lay typically 10% from the measured ones, and within 25% four times in five, though small ones can be far off."}, "notes": ["The gradients are for atoms at rest. Vzz is the tensor's principal value of largest size. A coupling is the size of eQVzz/h, for the isotope's tabulated quadrupole moment Q (Stone, IAEA, INDC(NDS)-0833, 2021). A site's number counts its element's sites in the structure's order."], "caution": "Some of these results are doubtful; see the notes after them.", "values": {"sites": {"La": {"Vzz_1e21_V_per_m2": -11.5, "asymmetry": 0.5, "isotope": "139La", "quadrupole_coupling_size_MHz": 57.4, "highest_NQR_line_MHz": 12.0}, "Ru": {"Vzz_1e21_V_per_m2": -12.5, "asymmetry": 0.98, "isotope": "101Ru", "quadrupole_coupling_size_MHz": 139, "highest_NQR_line_MHz": 36.8}, "Al1": {"Vzz_1e21_V_per_m2": 3.49, "asymmetry": 0.76, "Vzz_axis": "at 83° to its shortest bond (to Ru)", "isotope": "27Al", "quadrupole_coupling_size_MHz": 12.4, "highest_NQR_line_MHz": 3.41}, "Al2": {"Vzz_1e21_V_per_m2": 2.11, "asymmetry": 0.53, "Vzz_axis": "at 75° to its shortest bond (to Ru)", "isotope": "27Al", "quadrupole_coupling_size_MHz": 7.48, "highest_NQR_line_MHz": 2.14}}}, "structure": {"cell": {"a": 10.575, "b": 4.082, "c": 7.559, "beta": 116.91}, "sites": [["La", "4i", 0.3613, 0, 0.2416], ["Ru", "4i", 0.3774, 0, 0.79], ["Al", "2a", 0, 0, 0], ["Al", "4i", 0.1515, 0, 0.4358]], "relaxed_in": "r²SCAN", "starting_structure": "a calculated one from the Alexandria database"}, "ground_state": {"method": "r²SCAN", "program": "dft", "energy_above_hull_meV_per_atom": 29, "magnetic_order": "none"}, "notes_on_the_results": {"notes": ["By Löwdin's projections, Al1's p orbital along the axis of Vzz holds 0.65 electrons, and the two across it 0.75 each on average; Al2's p orbital along the axis of Vzz holds 0.68 electrons, and the two across it 0.72 each on average. These counts move charge from anions to cations, so they compare only between sites with like neighbours, and to about 0.03 electron. In our tests an imbalance of under 0.2 electron followed the gradient poorly.", "At La and Ru, a coarser mesh of k-points may change the gradient by up to a quarter, or by 0.04 × 10²¹ V/m² where it is small.", "Where the asymmetry is near 1, Vzz's sign and axis say little."]}, "run_times": {"this_property": ["r²SCAN single point with electric field gradients, 2 runs (7 atoms): 12 s (1,323 k-points) and 23 s (2,916 k-points) on 16 vCPUs (AMD EPYC).", "r²SCAN single point (7 atoms, 672 k-points): 9 s on 16 vCPUs (AMD EPYC).", "Together these used 12 vCPU-minutes."]}}